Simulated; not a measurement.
{"formula": "Na4Ge2S5", "space_group": "P-1", "property": "relaxed structure and formation energy", "method": {"name": "r²SCAN", "program": "dft", "known_error": "On compounds other than oxides and halides in our tests, it missed measured formation enthalpies by 0.06 eV per atom and volumes by 1.6% on average. Its competing phases and elements may have used any of our builds. Put on one zero, their energies agreed within 0.13 meV per atom in nine of ten, but about one magnetic run in fifty ended in another state."}, "notes": ["A learned potential took the relaxation's first steps, and DFT finished it. No distortion of lower symmetry was looked for, except any that an order of spins or orbitals brings, so the crystal may be unstable against one.", "The hull is built from a list of measured and predicted phases of these elements, in the same method. Most of those were relaxed by a learned potential and then loosely by DFT, which in a few left the potential's cell as it was.", "A label such as Na1 counts that element's sites, in the structure's order.", "The formation energy is relative to bcc Na, diamond Ge and orthorhombic S₈.", "Our list of phases has no other structure of this formula, so none was compared.", "The gap in r²SCAN is typically 20 to 30% too narrow, by our tests."], "values": {"formation_energy_eV_per_atom": -1.043, "energy_above_hull_meV_per_atom": 0, "cohesive_energy_eV_per_atom": 3.48, "band_gap_eV": 2.76, "gap_is_direct": false, "least_direct_gap_eV": 2.85, "density_g_per_cm3": 2.71, "volume_Å3_per_atom": 22.17, "magnetic_order": "none", "dimensions_of_bonding": 3, "is_polar": false, "nearest_neighbours_Å": {"Ge–S": 2.19, "Na–S": 2.82}, "neighbours": {"Na1 and Na4": "6 S at 2.95 to 3.07 Å [NaS₆ octahedron, angles 82 to 100°]", "Na2 and Na3": "6 S at 2.83 to 3.11 Å [NaS₆ octahedron, angles 75 to 101°]", "Na5": "6 S at 2.82 to 2.99 Å [NaS₆ octahedron, angles 77 to 103°]", "Ge1 and Ge2": "3 S at 2.19 to 2.33 Å and 1 Ge at 2.41 Å [GeS₃, with angles of 106 to 114°]", "S1, S2, S3 and S5": "1 Ge at 2.19 Å and 5 Na at 2.82 to 3.06 Å", "S4": "2 Ge at 2.32 and 2.33 Å (109° apart) and 4 Na (2 at 2.99, 1 at 3.07 and 1 at 3.11 Å)"}, "shortest_distances_of_other_pairs_Å": {"Na–Ge": 3.35, "Na–Na": 3.56}, "lowest_mixture_of_other_formulas": [{"formula": "Na6Ge2S7", "space_group": "C2/c", "share_of_atoms": 0.682, "formation_energy_eV_per_atom": -1.096, "structure_is_from": "the Materials Project"}, {"formula": "Na2GeS3", "space_group": "P2_1/c", "share_of_atoms": 0.273, "formation_energy_eV_per_atom": -1.001, "structure_is_from": "the Materials Project"}, {"formula": "Ge", "share_of_atoms": 0.045}], "energy_above_that_mixture_meV_per_atom": -23}, "structure": {"cell": {"a": 6.795, "b": 7.787, "c": 10.201, "alpha": 73.6, "beta": 70.65, "gamma": 81.62}, "sites": [["Na", "1a", 0, 0, 0], ["Na", "1h", 0.5, 0.5, 0.5], ["Na", "2i", 0.0797, 0.4809, 0.3167], ["Na", "2i", 0.2032, 0.0011, 0.5958], ["Na", "2i", 0.2684, 0.5036, 0.8965], ["Ge", "2i", 0.3813, 0.1606, 0.1654], ["Ge", "2i", 0.4263, 0.8379, 0.2293], ["S", "2i", 0.0656, 0.2468, 0.1521], ["S", "2i", 0.1693, 0.7461, 0.4256], ["S", "2i", 0.2638, 0.2505, 0.7475], ["S", "2i", 0.3656, 0.7376, 0.0524], ["S", "2i", 0.4563, 0.2534, 0.3257]], "relaxed_in": "r²SCAN", "before_relaxation": {"source": "a guess, made by putting other elements into another crystal's structure, and relaxing or resizing it with learned potentials", "space_group": "P-1", "cell": {"a": 6.784, "b": 7.775, "c": 10.212, "alpha": 73.39, "beta": 70.74, "gamma": 81.75}, "sites": [["Na", "1a", 0, 0, 0], ["Na", "1h", 0.5, 0.5, 0.5], ["Na", "2i", 0.0761, 0.4812, 0.3169], ["Na", "2i", 0.204, 0.0022, 0.5951], ["Na", "2i", 0.2681, 0.5055, 0.8965], ["Ge", "2i", 0.3816, 0.1604, 0.1654], ["Ge", "2i", 0.4269, 0.8358, 0.2287], ["S", "2i", 0.0651, 0.2453, 0.152], ["S", "2i", 0.1691, 0.7463, 0.4252], ["S", "2i", 0.2628, 0.2523, 0.7476], ["S", "2i", 0.3653, 0.7351, 0.0525], ["S", "2i", 0.4553, 0.2527, 0.3262]]}}, "notes_on_the_results": {"notes": ["Through its 6 S, each Na shares edges with 8 to 10 Na and 0 to 3 Ge, and corners with 3 to 6 Na (Na–S–Na 167 to 177°) and 2 to 8 Ge. Through its 3 S, each Ge shares edges with 3 Na, and corners with 8 Na and 1 Ge (Ge–S–Ge 109°).", "The relaxed crystal is itself among the listed phases, one built by analogy with a form of Na₄Ge₂Se₅.", "No moments survive from a start with parallel spins.", "The band gap is indirect, from the zone-boundary point k = (0.5, 0.5, 0) to the zone-boundary point k = (0, 0.5, 0). The least direct gap lies at the zone-boundary point k = (0, 0.5, 0). Here k is in the reciprocal axes of the conventional cell."]}, "run_times": {"relaxation_and_ground_state": ["The learned potential PET-MAD, first guess at the structure, which DFT may not use (22 atoms): 8 s on 4 vCPUs (AMD EPYC).", "r²SCAN single point, 2 runs (22 atoms): 8 s (96 k-points) and 15 s (24 k-points, spin-polarised) on 16 vCPUs.", "r²SCAN relaxation (22 atoms, 24 k-points, 5 steps): 6 s on 16 vCPUs (AMD EPYC).", "r²SCAN single point with band energies, 2 runs (22 atoms, 24 k-points): 11 s (bands at 30 k-points) and 16 s (bands at 92 k-points) on 16 vCPUs (Intel Xeon).", "Together these used 15 vCPU-minutes."]}}